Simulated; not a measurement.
{"formula": "ScTaRuIr", "space_group": "F-43m", "property": "orbital make-up of the electronic states", "method": {"name": "r²SCAN, with Löwdin's projections of the states", "program": "our DFT code", "known_error": "In our tests on 61 crystals, our DFT code and VASP agreed within 0.05 eV on a centre and 1 point on a share nine times in ten, but another choice of orbitals often changes a share by 10 to 60% of itself, and typically moves a centre by 0.1 eV, or by 0.3 for an early metal's d and 0.7 for a metal's p."}, "notes": ["Our DFT code projects the states on free atoms' orbitals, made orthogonal by Löwdin's method, and our own script averages over energy, so counts and shares are approximate.", "A shell's centre is the mean energy of the middle 80% of its filled states, over all its element's atoms, and its marks are the means around their 10% and 90% points. Its count includes its share of the bonds, so a formally empty shell has one too.", "Energies are from the Fermi level, and states are counted down to −12 eV, or −17 for Sc 3d and Ta 5d. A shell may have gaps between its marks, so its centre is a mean and needn't be a level. Weight in a distant band can pull a mark far out, and the centre too.", "Densities of states are of both spins, and are converged to about 5%, except beside narrow peaks and in dips. Those at the Fermi level are averaged over about 0.1 eV, so beside a steep edge they take in its tail.", "The rest of the states lies in shells that aren't named, such as most elements' outer s, or in no orbital, as between the atoms. Most metals' empty p shells aren't projected on, so their neighbours' counts and shares take in part of that weight.", "The d shell of Sc is wide enough to take in part of the neighbours' states, so its weight in the filled states and at the Fermi level can be too high.", "These states are calculated without spin–orbit coupling, which would split Ir 5d and Ta 5d.", "The remaining notes are on the crystal's structure and ground state.", "The magnetic orders were compared without spin–orbit coupling, which is strong on Ru, and can change which is lowest."], "caution": "The crystal's structure or ground state is in some doubt; see the notes after the results.", "values": {"filled_shells": {"Sc 3d": {"electrons_per_atom": 1.9, "centre_eV": -3.44, "lower_mark_eV": -5.7, "upper_mark_eV": -1.2}, "Ta 5d": {"electrons_per_atom": 3.8, "centre_eV": -3.7, "lower_mark_eV": -5.5, "upper_mark_eV": -1.1}, "Ru 4d": {"electrons_per_atom": 7.4, "centre_eV": -3.19, "lower_mark_eV": -5.2, "upper_mark_eV": -1.7}, "Ir 5d": {"electrons_per_atom": 7.9, "centre_eV": -4.12, "lower_mark_eV": -5.4, "upper_mark_eV": -2.2}}, "states_at_the_fermi_level_per_eV_per_atom": 0.64, "mean_states_per_eV_per_atom_in_ranges_from_the_fermi_level": {"−1.5 to 0 eV": 0.28, "−0.3 to 0 eV": 0.53, "0 to 0.3 eV": 0.78, "0 to 1.5 eV": 1.25}, "shares_at_the_fermi_level_percent": {"Ta 5d": 29, "Ru 4d": 24, "Ir 5d": 21, "Sc 3d": 14, "the rest": 12}, "states_at_the_fermi_level_per_eV_per_atom_of_its_element": {"Sc 3d": 0.36, "Ta 5d": 0.75, "Ru 4d": 0.61, "Ir 5d": 0.53}}, "structure": {"cell": {"a": 6.365}, "sites": [["Sc", "4a", 0, 0, 0], ["Ta", "4b", 0.5, 0.5, 0.5], ["Ru", "4c", 0.25, 0.25, 0.25], ["Ir", "4d", 0.75, 0.75, 0.75]], "relaxed_in": "r²SCAN", "starting_structure": "a calculated one from the Alexandria database"}, "ground_state": {"method": "r²SCAN", "program": "our DFT code", "energy_above_hull_meV_per_atom": 88, "magnetic_order": "ferromagnetic", "kind_of_order_is_decided_in_this_method": false}, "notes_on_the_results": {"notes": ["Within 1.5 eV of the Fermi level the density of states, per eV and atom and averaged over about 0.1 eV, is highest (1.48) at +1.10 eV. Within 1.5 eV of the Fermi level it is lowest (0.095) at −0.70 eV.", "The remaining notes are on the crystal's structure and ground state.", "The magnetic order is undecided, since the lowest states are too close to rank with confidence. DFT often gives a metal weak moments that the real one lacks, so this one's may not be real."]}, "run_times": {"this_property": ["Our DFT code, r²SCAN single point with density of states (4 atoms, 10×10×10 k-mesh, 18×18×18 k-mesh for the density of states, spin-polarised): 33 s on 4 vCPUs (AMD EPYC)."]}}